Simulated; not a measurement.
{"formula": "Au2InBi", "space_group": "R-3m", "property": "Bader charges", "method": {"name": "r²SCAN, with Bader's analysis of the density", "program": "our DFT code", "known_error": "In our tests on over 100 crystals, our DFT code's and VASP's mean charges of an element differed by 0.01 e in the median, and by about 0.3 e at most, in perchlorates, where our DFT code's match a calculation with all the electrons."}, "notes": ["A Bader charge is not an oxidation state: in a salt it's usually smaller, and in an alloy it also counts how the atoms share the space.", "Our own script averages the atoms' charges, and gives any maximum of the density on a bond between two like atoms of a non-metal or metalloid to those atoms.", "Electrons between the atoms, as in an electride, count as an atom's unless the density has a maximum there.", "The values leave out spin–orbit coupling."], "caution": "The crystal's structure or ground state is in some doubt; see the notes after the results.", "structure": {"cell": {"a": 4.203, "c": 18.818}, "sites": [["Au", "6c", 0, 0, 0.2566], ["In", "3a", 0, 0, 0], ["Bi", "3b", 0, 0, 0.5]], "relaxed_in": "r²SCAN", "starting_structure": "a calculated one from the Alexandria database"}, "values": {"mean_charges_e": {"Au": -0.69, "In": 0.76, "Bi": 0.62}, "mean_basin_volumes_Å3": {"Au": 25.9, "In": 19.0, "Bi": 25.1}}, "ground_state": {"method": "r²SCAN", "program": "our DFT code", "energy_above_hull_meV_per_atom": 70, "magnetic_order": "none"}, "notes_on_the_results": {"notes": ["The remaining notes are on the crystal's structure and ground state.", "The crystal lies 70 meV per atom above another structure of this formula, one built by analogy with a form of Au₂SnBi, in space group Pmmn."]}, "run_times": {"this_property": ["Our DFT code, r²SCAN single point with Bader charges (4 atoms, 2,048 k-points): 15 s on 4 vCPUs (Intel Xeon)."]}}